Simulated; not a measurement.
{"formula": "Pb(PF6)Br", "space_group": "P1", "property": "orbital make-up of the electronic states", "method": {"name": "r²SCAN, with Löwdin's projections of the states", "program": "our DFT code", "known_error": "In our tests on 61 crystals, our DFT code and VASP agreed within 0.05 eV on a centre and 1 point on a share nine times in ten, but another choice of orbitals often changes a share by 10 to 60% of itself, and typically moves a centre by 0.1 eV, or by 0.3 for an early metal's d and 0.7 for a metal's p."}, "notes": ["Our DFT code projects the states on free atoms' orbitals, made orthogonal by Löwdin's method, and our own script averages over energy, so counts and shares are approximate.", "A shell's centre is the mean energy of the middle 80% of its filled states, over all its element's atoms, and its marks are the means around their 10% and 90% points. Its count includes its share of the bonds, so a formally empty shell has one too.", "What a shell has below the lowest energy that is counted, as in the 2s bands of N, O and F, is left out, so its count can be short.", "Energies are from the valence-band top, and states are counted down to −12 eV, or −17 for Pb 6s. A shell may have gaps between its marks, so its centre is a mean and needn't be a level. Weight in a distant band can pull a mark far out, and the centre too.", "The shares of the highest filled and the lowest empty state are means over any states that are degenerate with them. Those within 0.3 eV can differ, since a flatter band nearby can outweigh that state.", "The rest of the states lies in shells that aren't named, such as most elements' outer s, or in no orbital, as between the atoms.", "These states are calculated without spin–orbit coupling, which would split Br 4p and Pb 6p.", "The remaining notes are on the crystal's structure and ground state.", "Without spin–orbit coupling, the gap in r²SCAN of a halide of Tl or Pb is typically about 10% too narrow.", "With spin–orbit coupling a gap in r²SCAN is usually too narrow, so it needn't be nearer the real one than the gap without."], "values": {"filled_shells": {"Pb 6s": {"electrons_per_atom": 2.0, "centre_eV": -5.96, "lower_mark_eV": -8.1, "upper_mark_eV": -1.4}, "Pb 6p": {"electrons_per_atom": 0.8, "centre_eV": -2.49, "lower_mark_eV": -6.3, "upper_mark_eV": -0.7}, "P 3p": {"electrons_per_atom": 0.8, "centre_eV": -7.37, "lower_mark_eV": -8.0, "upper_mark_eV": -6.5}, "Br 4p": {"electrons_per_atom": 5.4, "centre_eV": -0.86, "lower_mark_eV": -2.5, "upper_mark_eV": -0.2}, "F 2p": {"electrons_per_atom": 5.5, "centre_eV": -4.27, "lower_mark_eV": -7.6, "upper_mark_eV": -2.3}}, "shares_within_0.3_eV_of_the_valence_band_top_percent": {"Br 4p": 87, "Pb 6s": 8, "F 2p": 3, "Pb 6p": 2, "the rest": 1}, "shares_within_0.3_eV_of_the_conduction_band_bottom_percent": {"Pb 6p": 79, "Br 4p": 6, "F 2p": 3, "the rest": 11}, "shares_of_the_highest_filled_state_percent": {"Br 4p": 80, "Pb 6s": 14, "F 2p": 3, "Pb 6p": 2, "the rest": 1}, "shares_of_the_lowest_empty_state_percent": {"Pb 6p": 79, "Br 4p": 5, "F 2p": 3, "Pb 6s": 1, "the rest": 11}}, "structure": {"cell": {"a": 4.662, "b": 4.962, "c": 6.945, "alpha": 90.84, "beta": 97.91, "gamma": 106.91}, "sites": [["Pb", "1a", 0, 0, 0], ["P", "1a", 0.7069, 0.079, 0.4255], ["Br", "1a", 0.3103, 0.6083, 0.8933], ["F", "1a", 0.3928, 0.8702, 0.4592], ["F", "1a", 0.5394, 0.1617, 0.2145], ["F", "1a", 0.6509, 0.3319, 0.5392], ["F", "1a", 0.7719, 0.8197, 0.3042], ["F", "1a", 0.8819, 0.9908, 0.6232], ["F", "1a", 1.0222, 0.2798, 0.3727]], "relaxed_in": "r²SCAN", "starting_structure": "a calculated one from the Alexandria database"}, "ground_state": {"method": "r²SCAN", "program": "our DFT code", "energy_above_hull_meV_per_atom": 32, "magnetic_order": "none"}, "run_times": {"this_property": ["Our DFT code, r²SCAN single point with density of states (9 atoms, 144 k-points, 1,248-point k-mesh for the density of states): 30 s on 16 vCPUs (AMD EPYC)."]}}